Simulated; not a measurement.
{"material": "amorphous B₅₈Na₁₈Si₁₈Zn₆ oxide", "nominal_atomic_percent": {"B": 24.37, "Na": 7.56, "O": 57.98, "Si": 7.56, "Zn": 2.52}, "how_its_cells_were_made": "The learned potential PET-MAD-S 1.6 cooled 6 melts of about 100 atoms (starting temperature 2900 to 4400 K) at 79 to 120 K/ps, with its pressure corrected to DFT's, to 45% of their starting temperature, and then to 300 K in a few ps. VASP, in r²SCAN+rVV10 without spin, then relaxed each glass's atoms and volume at 0 K. Springs kept the hot anions from pairing. So fast a quench leaves more disorder than a real glass has, and the composition may really crystallise or unmix.", "caution": "Some of these results are doubtful; see the notes after them.", "cell": "Number 3 of 6. One cell's values scatter about the glass's.", "atoms_in_the_cell": {"B": 24, "Na": 8, "O": 58, "Si": 8, "Zn": 2}, "structure": {"method": "A learned potential's quench, last relaxed in r²SCAN+rVV10 by our DFT code.", "cubic_cell_side_angstrom": 10.751, "positions_angstrom": {"B": [[9.6, 4.07, 10.17], [4.09, 7.5, 0.47], [6.98, 1.9, 6.21], [2.48, 0.81, 7.03], [1.4, 7.24, 6.65], [10.62, 4.05, 1.75], [7.15, 5.09, 9.98], [5.93, 3.85, 7.27], [1.63, 10.28, 1.71], [5.56, 0.43, 4.89], [9.43, 0.13, 3.58], [7.4, 9.06, 1.16], [0.68, 5.71, 0.13], [4.42, 0.84, 10.73], [10.05, 1.76, 9.18], [1.61, 9.5, 7.74], [5.12, 3.9, 9.5], [1.3, 2.03, 5.33], [6.55, 9.91, 3.08], [6.45, 7.56, 10.11], [2.98, 4.46, 10.62], [2.63, 0.21, 9.29], [1.55, 8.1, 0.51], [1.72, 1.47, 2.94]], "Na": [[6.08, 4.61, 4.58], [3.28, 4.7, 5.64], [5.82, 5.33, 1.97], [10.27, 9.47, 9.78], [3.86, 6.23, 8.32], [7.56, 7.45, 7.45], [0.8, 4.6, 8.17], [9.03, 6.52, 1.24]], "O": [[0.38, 3.02, 5.56], [7.04, 7.84, 0.7], [2.02, 6.13, 6.93], [3.34, 4.13, 1.13], [4.27, 0.22, 4.49], [1.7, 9.98, 9.04], [5.3, 4.93, 6.88], [6.95, 3.23, 6.5], [6.65, 8.69, 9.18], [4.06, 8.42, 4.05], [1.13, 5.18, 4.41], [9.32, 4.83, 4.88], [0.78, 7.59, 5.42], [10.1, 6.88, 3.4], [6.62, 10.48, 4.32], [3.08, 0.99, 8.25], [10.04, 0.93, 10.24], [4.37, 7.14, 1.76], [7.58, 0.37, 8.6], [5.77, 1.33, 5.87], [7.66, 5.87, 3.1], [3.75, 4.01, 9.54], [8.13, 1.15, 6.19], [5.87, 4.64, 10.38], [1.03, 0.76, 1.93], [0.56, 5.17, 1.5], [7.61, 9.27, 2.51], [10.29, 5.33, 10.08], [9.13, 9.51, 7.22], [8.4, 7.24, 5.4], [1.98, 10.32, 6.7], [5.23, 3.33, 2.91], [0.6, 7.18, 0.24], [2.28, 1.91, 6.27], [1.03, 9.34, 0.95], [5.73, 3.21, 8.5], [5.37, 9.96, 2.36], [9.84, 3.45, 0.8], [10.0, 9.99, 4.25], [2.86, 8.0, 0.15], [8.94, 1.04, 2.85], [10.07, 1.13, 7.93], [3.1, 0.42, 10.54], [7.21, 6.41, 9.58], [7.65, 10.13, 0.32], [4.18, 5.77, 3.99], [2.78, 2.22, 2.7], [2.03, 7.23, 3.03], [8.16, 4.23, 10.08], [1.24, 1.29, 4.2], [10.09, 3.13, 9.17], [1.93, 5.24, 10.25], [1.2, 8.23, 7.63], [2.76, 10.04, 2.42], [4.99, 7.33, 10.22], [10.62, 3.42, 2.97], [5.37, 0.17, 10.01], [4.69, 1.85, 0.81]], "Si": [[10.67, 4.1, 4.45], [8.72, 6.24, 4.19], [8.75, 0.3, 7.44], [4.05, 9.85, 3.33], [6.79, 10.24, 9.67], [3.67, 7.03, 3.26], [0.85, 6.73, 3.99], [4.09, 2.9, 1.95]], "Zn": [[9.71, 1.49, 1.22], [9.63, 8.68, 5.57]]}}, "density": {"method": "The volume that VASP's r²SCAN+rVV10 gave after the learned potential's quench.", "known_error": "It was 4% from the measured density (root mean square) in 45 oxide glasses and dense films.", "g_per_cm3": 2.31}, "thermal_conductivity": {"method": "Calculated by the harmonic theory of Allen and Feldman, in r²SCAN+rVV10 without spin, by our plane-wave PAW DFT code. That relaxed the cell's atoms again at its volume, to 0.003 eV/Å, and found its force constants by perturbation theory, at 500 eV and Γ. They were interpolated to 4×4×4 wavevectors, with the long-ranged forces of the Born charges. A mode's diffusivity sums its couplings to the others by the heat flux, and we gave that sum's delta function a Gaussian's standard deviation of 1.6 meV, which is four spacings of the lower half of the modes. The modes have Bose–Einstein statistics, and the structure is frozen at every temperature. Anharmonicity, the long free paths of sound waves, any electrons' heat and a film's interfaces are left out.", "known_error": "It usually reads low, and it failed its check on films. For about 55 bulk oxide glasses at room temperature, it gave a median 0.8 of the measured value, and 0.65 to 1.1 for eight in ten. About a quarter of those were measured as diffusivities, which we multiplied by our own heat capacities. For 19 oxide and nitride films the median was 0.8 too, but that range was 0.5 to 1.6, and it predicted the changes between one laboratory's films no better than assuming none. In–Zn and In–Ga–Zn oxides read 0.45 to 0.75, and no oxide of Hf or Zr could be checked. Other temperatures are nearly unchecked, and the cold values can be much lower still, as Si₃N₄'s was at 100 K.", "at_300_k_w_per_m_k": 0.597, "along_x_y_and_z_at_300_k_w_per_m_k": [0.56, 0.622, 0.61], "by_temperature_w_per_m_k": {"100 K": 0.329, "150 K": 0.424, "200 K": 0.495, "250 K": 0.551, "300 K": 0.597, "400 K": 0.669, "500 K": 0.721, "600 K": 0.759}}, "dielectric_response": {"method": "Perturbation theory in r²SCAN+rVV10 by our DFT code, on a shifted 2×2×2 mesh, with the ions' part from the harmonic modes at Γ. One soft mode can dominate that part in a cell.", "known_error": "These weren't themselves checked against measurements. In 356 oxide cells both constants were a median 2% above those of a method in VASP, whose static constant erred by about 25% against measured oxides. That one was 1.6 to 1.8 times too high for five of nine films with much La or Zr, and only 0.4 to 0.6 of the four highest measured constants, those of Nb₂O₅, SrTa₂O₆, LaLuO₃ and a bismuth borate.", "electronic_dielectric_constant": 2.28, "static_dielectric_constant": 5.22, "mean_born_charges_e": {"B": 2.18, "Na": 1.1, "O": -1.54, "Si": 3.04, "Zn": 2.03}}, "notes_on_the_results": {"caution": ["In this cell, as last relaxed in r²SCAN+rVV10 by our DFT code, boron has only two neighbours within 2 Å at 1 of 24 sites. The learned potential's fast quench often leaves such atoms, which a real glass needn't have. In r²SCAN+rVV10, cells with them typically have a harmonic mode at 1,800 to 2,100 cm⁻¹, which cells without them lack."]}, "run_times": ["r²SCAN+rVV10 relaxation, perturbation theory with a field and Allen–Feldman sums in our DFT code (100 atoms): 400 s on 16 vCPUs (AMD EPYC)."]}